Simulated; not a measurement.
{"material": "amorphous Mg₀.₈Si₀.₂O₀.₈₇N₀.₂₂ on GaN", "family": "amorphous insulators on GaN and silicon carbide", "design": {"channel": "GaN", "host": "Mg", "guest": "Si", "share": 0.2, "nitrogen": 0.2}, "what": "one cell of amorphous Mg₀.₈Si₀.₂O₀.₈₇N₀.₂₂", "formula": "Mg51N14O56Si13", "method": "Quenched from the melt with the learned potential PET-MAD, which also gave the vibrations, and relaxed with its cell in r²SCAN (our DFT code). The gap with vibrations is from one snapshot, so its difference from the gap at rest is noisy. A gap is at Γ. It passes over one filled level for every 20 anions, and up to as many empty ones that are spread over fewer than ten atoms. The optical permittivity is from r²SCAN in VASP.", "check_against_measurements": {"summary": "Barriers for holes were compared with 18 photoemission values from three groups, mostly of simple oxides on GaN. A change of insulator within one group's values was 0.63 eV off, against 1.03 eV for predicting no change, but among the metal oxides alone it was hardly better than predicting no change. Barriers for electrons failed the same check (1.6 eV off, no better than no change), and oxynitrides, the interface's own dipole and the other properties are unchecked.", "properties": {"barrier for holes": {"bar": "missed, with an error in a change of 0.63 eV, where 0.5 was allowed and predicting no change gives 1.03", "least_change_taken_as_resolved": "0.65 eV"}}, "failed": {"barrier for electrons": "an error in a change of 1.63 eV, against a bar of 0.50 and 1.60 for predicting no change"}}, "known_limit": "Against 12 measured cases on GaN and SiC, ten of this method's conduction edges were within about 0.8 eV, as often high as low. MgO's was about 3 eV too low, and that of an oxide of Al and Ti 1.5 eV too high. So a change in the barrier for electrons between insulators was no better than predicting none.", "caveats": ["By our own rule, a cell is partly crystallised if its cations' strongest Bragg peak is over half a perfect crystal's. Glassy ones have 0.15 to 0.4 of it, and some lie between.", "The hybrid's gaps of these glasses can miss those of real films by about 2 eV either way. Silica's is 9.9 eV against a measured 8.9 (Afanas'ev and Stesmans, 2000), and MgO's barriers on GaN are 2.3 eV for holes and 0.1 for electrons, against a measured 1.2 and 2.8 (Supardan and colleagues, 2019)."], "quench_ps": 13.8, "partly_crystallised": false, "density_g_cm3": 2.761, "optical_permittivity_zz": 3.058, "gap_ev": {"r2scan": 2.59, "hse06": 3.401, "dielectric_dependent_pbe0": 4.752, "dielectric_dependent_pbe0_with_vibrations": 4.538}, "cations": {"Mg": {"anions_around": 4.275, "median_bond_angstrom": 2.048}, "Si": {"anions_around": 3.923, "median_bond_angstrom": 1.651}}, "largest_force_left_ev_angstrom": 0.051, "structure_from_learned_potential": {"lattice_angstrom": [[11.76, 0.0, 0.0], [0.0, 11.76, 0.0], [0.0, 0.0, 11.76]], "sites_fractional": [["Mg", 0.713, 0.2925, 0.4815], ["O", 0.466, 0.6923, 0.1557], ["O", 0.3708, 0.2452, 0.4935], ["Mg", 0.8369, 0.2376, 0.1149], ["O", 0.7853, 0.9742, 0.0728], ["N", 0.606, 0.7555, 0.7944], ["O", 0.0056, 0.9727, 0.4622], ["O", 0.6956, 0.0516, 0.6492], ["Mg", 0.145, 0.1346, 0.7052], ["Mg", 0.8886, 0.1976, 0.6322], ["O", 0.6133, 0.5648, 0.3045], ["O", 0.999, 0.8902, 0.9836], ["O", 0.4754, 0.9344, 0.6206], ["O", 0.4231, 0.6106, 0.8336], ["Mg", 0.0755, 0.3835, 0.7003], ["O", 0.4055, 0.7945, 0.3838], ["O", 0.8013, 0.6373, 0.6529], ["Mg", 0.6929, 0.9912, 0.2177], ["Mg", 0.5768, 0.1982, 0.2619], ["O", 0.8236, 0.9905, 0.3243], ["N", 0.7787, 0.2875, 0.7283], ["O", 0.2459, 0.7072, 0.2275], ["Mg", 0.4147, 0.1479, 0.877], ["Mg", 0.434, 0.7832, 0.5443], ["Mg", 0.4794, 0.9305, 0.327], ["Mg", 0.3484, 0.1487, 0.3579], ["Mg", 0.5246, 0.9156, 0.7895], ["Mg", 0.3257, 0.9844, 0.6882], ["O", 0.9195, 0.0436, 0.7124], ["Si", 0.4872, 0.3138, 0.5078], ["Mg", 0.2361, 0.4093, 0.2803], ["O", 0.5597, 0.3356, 0.3877], ["Mg", 0.0833, 0.4897, 0.4625], ["O", 0.4756, 0.4438, 0.5575], ["Mg", 0.051, 0.4285, 0.0282], ["O", 0.0943, 0.6554, 0.4128], ["Mg", 0.2476, 0.7382, 0.4119], ["O", 0.008, 0.7732, 0.6761], ["O", 0.5184, 0.3138, 0.1533], ["Mg", 0.7547, 0.6061, 0.2244], ["Si", 0.4492, 0.0067, 0.0932], ["O", 0.1709, 0.1238, 0.4033], ["Mg", 0.5126, 0.4417, 0.2538], ["Mg", 0.1164, 0.6591, 0.6139], ["Mg", 0.645, 0.1811, 0.7365], ["Si", 0.1157, 0.9548, 0.0293], ["Si", 0.3448, 0.6341, 0.1626], ["N", 0.5158, 0.0851, 0.3765], ["O", 0.4904, 0.8935, 0.0189], ["O", 0.8806, 0.6872, 0.8554], ["Si", 0.0699, 0.1923, 0.9479], ["Mg", 0.3682, 0.4841, 0.9312], ["Mg", 0.9018, 0.5479, 0.7621], ["N", 0.8037, 0.8633, 0.6224], ["O", 0.9679, 0.1457, 0.2709], ["N", 0.4107, 0.3206, 0.9273], ["N", 0.8463, 0.1902, 0.4631], ["Si", 0.7935, 0.977, 0.7088], ["O", 0.5698, 0.0692, 0.1256], ["O", 0.7463, 0.1787, 0.2453], ["Si", 0.9772, 0.4464, 0.2562], ["Mg", 0.7484, 0.7735, 0.8946], ["Mg", 0.6679, 0.7467, 0.631], ["O", 0.1234, 0.0625, 0.9399], ["O", 0.3046, 0.1439, 0.7556], ["N", 0.0517, 0.6269, 0.0163], ["N", 0.8852, 0.7285, 0.4703], ["Mg", 0.8564, 0.543, 0.5118], ["N", 0.9786, 0.7848, 0.2484], ["Mg", 0.2262, 0.2975, 0.5395], ["Mg", 0.3137, 0.7188, 0.7469], ["Mg", 0.833, 0.3045, 0.8837], ["O", 0.9101, 0.387, 0.1501], ["Mg", 0.0892, 0.6608, 0.178], ["Mg", 0.6831, 0.419, 0.6848], ["N", 0.2878, 0.6821, 0.5839], ["O", 0.2182, 0.8667, 0.0379], ["Mg", 0.3522, 0.8137, 0.9624], ["O", 0.3711, 0.0978, 0.027], ["O", 0.9317, 0.175, 0.9641], ["N", 0.0059, 0.5188, 0.6175], ["O", 0.1024, 0.253, 0.8278], ["O", 0.5735, 0.6919, 0.5117], ["N", 0.9056, 0.5604, 0.314], ["O", 0.3606, 0.8664, 0.8077], ["O", 0.1087, 0.0041, 0.1596], ["Mg", 0.664, 0.07, 0.9827], ["O", 0.7695, 0.9465, 0.844], ["Mg", 0.5956, 0.5317, 0.4704], ["Mg", 0.0183, 0.2175, 0.4332], ["Mg", 0.5564, 0.0607, 0.5399], ["Mg", 0.8678, 0.824, 0.1171], ["O", 0.2761, 0.2504, 0.2359], ["Mg", 0.2402, 0.8823, 0.215], ["O", 0.9195, 0.4472, 0.9057], ["O", 0.3764, 0.9695, 0.2034], ["O", 0.7173, 0.2392, 0.9921], ["Mg", 0.3645, 0.2578, 0.0924], ["Mg", 0.3204, 0.5089, 0.5747], ["O", 0.5614, 0.0805, 0.8469], ["Mg", 0.1289, 0.1713, 0.2074], ["O", 0.3577, 0.5046, 0.2091], ["N", 0.1764, 0.9932, 0.6067], ["O", 0.2995, 0.6331, 0.0242], ["Mg", 0.5705, 0.3138, 0.9977], ["O", 0.0227, 0.3663, 0.3603], ["N", 0.7534, 0.6985, 0.0703], ["O", 0.1979, 0.4703, 0.9233], ["Mg", 0.8881, 0.0111, 0.9447], ["Mg", 0.5434, 0.7156, 0.3348], ["O", 0.1928, 0.903, 0.3758], ["O", 0.5758, 0.2407, 0.5882], ["Mg", 0.8434, 0.8963, 0.4542], ["O", 0.2421, 0.3947, 0.6767], ["O", 0.6158, 0.8489, 0.2589], ["Mg", 0.2775, 0.3079, 0.8102], ["O", 0.113, 0.2627, 0.0567], ["Si", 0.1481, 0.9982, 0.467], ["Si", 0.1735, 0.6041, 0.9505], ["Mg", 0.8773, 0.5919, 0.9914], ["Si", 0.9668, 0.6917, 0.3588], ["Mg", 0.0257, 0.7534, 0.8802], ["Si", 0.8421, 0.131, 0.3357], ["O", 0.0662, 0.2437, 0.5957], ["Si", 0.5563, 0.6272, 0.8115], ["Si", 0.8846, 0.7429, 0.6139], ["Mg", 0.0027, 0.9559, 0.287], ["O", 0.1018, 0.4851, 0.1989], ["O", 0.6276, 0.5137, 0.8077], ["O", 0.2359, 0.4365, 0.4436], ["O", 0.724, 0.45, 0.528], ["Mg", 0.5966, 0.78, 0.1072], ["O", 0.1795, 0.6885, 0.8399], ["Mg", 0.0191, 0.9342, 0.6309]]}, "structure_after_r2scan": {"lattice_angstrom": [[11.95, -0.031, -0.026], [-0.031, 11.616, 0.17], [-0.026, 0.17, 11.687]], "sites_fractional": [["Mg", 0.7287, 0.2856, 0.5231], ["O", 0.4473, 0.709, 0.106], ["O", 0.3688, 0.2443, 0.4997], ["Mg", 0.8313, 0.2422, 0.1115], ["O", 0.7852, 0.9799, 0.0721], ["N", 0.603, 0.7473, 0.7982], ["O", 0.0116, 0.9674, 0.4598], ["O", 0.6965, 0.0483, 0.6464], ["Mg", 0.15, 0.1313, 0.7085], ["Mg", 0.9016, 0.1923, 0.6362], ["O", 0.6093, 0.5742, 0.2996], ["O", 0.995, 0.8915, 0.9856], ["O", 0.4744, 0.9306, 0.6262], ["O", 0.4205, 0.6019, 0.8352], ["Mg", 0.0784, 0.3808, 0.6992], ["O", 0.4109, 0.7858, 0.3862], ["O", 0.8019, 0.6246, 0.6558], ["Mg", 0.6955, 0.9933, 0.2175], ["Mg", 0.5775, 0.2043, 0.265], ["O", 0.8225, 0.9923, 0.3266], ["N", 0.7812, 0.291, 0.7113], ["O", 0.2474, 0.7098, 0.2214], ["Mg", 0.4188, 0.1544, 0.8741], ["Mg", 0.4346, 0.7782, 0.5504], ["Mg", 0.4738, 0.9285, 0.3221], ["Mg", 0.3461, 0.1556, 0.3624], ["Mg", 0.5248, 0.9141, 0.8003], ["Mg", 0.3274, 0.9828, 0.693], ["O", 0.9175, 0.0348, 0.7147], ["Si", 0.4856, 0.3128, 0.5076], ["Mg", 0.2399, 0.416, 0.2781], ["O", 0.5445, 0.3455, 0.3833], ["Mg", 0.0915, 0.4993, 0.4658], ["O", 0.4763, 0.4403, 0.5636], ["Mg", 0.0432, 0.4248, 0.0327], ["O", 0.0963, 0.6564, 0.3948], ["Mg", 0.2497, 0.7355, 0.4158], ["O", 0.0043, 0.7697, 0.6798], ["O", 0.5254, 0.322, 0.1464], ["Mg", 0.7549, 0.6077, 0.2269], ["Si", 0.4607, 0.0098, 0.0883], ["O", 0.1699, 0.125, 0.4], ["Mg", 0.5125, 0.4484, 0.2465], ["Mg", 0.1247, 0.6542, 0.6495], ["Mg", 0.6466, 0.1816, 0.7305], ["Si", 0.113, 0.9539, 0.0278], ["Si", 0.3387, 0.6395, 0.1487], ["N", 0.5045, 0.0849, 0.3737], ["O", 0.5132, 0.9096, 0.0045], ["O", 0.8764, 0.6871, 0.8554], ["Si", 0.0637, 0.1923, 0.9456], ["Mg", 0.3544, 0.4835, 0.9375], ["Mg", 0.9145, 0.5488, 0.7678], ["N", 0.8025, 0.8548, 0.6232], ["O", 0.967, 0.1466, 0.2713], ["N", 0.4077, 0.3245, 0.926], ["N", 0.8518, 0.1857, 0.4679], ["Si", 0.7913, 0.9697, 0.7066], ["O", 0.5734, 0.0764, 0.1301], ["O", 0.7464, 0.1828, 0.2475], ["Si", 0.9769, 0.4478, 0.2603], ["Mg", 0.7443, 0.7679, 0.896], ["Mg", 0.6694, 0.7394, 0.6375], ["O", 0.1195, 0.0633, 0.9357], ["O", 0.3044, 0.1437, 0.7587], ["N", 0.0447, 0.6251, 0.0146], ["N", 0.8899, 0.7254, 0.4707], ["Mg", 0.8624, 0.5382, 0.5058], ["N", 0.976, 0.7909, 0.2432], ["Mg", 0.2272, 0.3005, 0.5398], ["Mg", 0.3164, 0.7193, 0.7587], ["Mg", 0.8296, 0.3024, 0.8741], ["O", 0.9093, 0.3881, 0.1545], ["Mg", 0.0895, 0.6636, 0.1767], ["Mg", 0.7056, 0.4468, 0.6886], ["N", 0.2878, 0.6828, 0.5924], ["O", 0.2134, 0.8647, 0.0324], ["Mg", 0.3648, 0.8224, 0.9823], ["O", 0.3787, 0.1013, 0.027], ["O", 0.9275, 0.1744, 0.9559], ["N", 0.0101, 0.5213, 0.6208], ["O", 0.0995, 0.2537, 0.8249], ["O", 0.5751, 0.6833, 0.5208], ["N", 0.9044, 0.5626, 0.312], ["O", 0.362, 0.8652, 0.8203], ["O", 0.111, 0.0051, 0.1576], ["Mg", 0.6612, 0.0731, 0.982], ["O", 0.7648, 0.9396, 0.8428], ["Mg", 0.5931, 0.5211, 0.4662], ["Mg", 0.0203, 0.2153, 0.4338], ["Mg", 0.5521, 0.0573, 0.5382], ["Mg", 0.8652, 0.8263, 0.1136], ["O", 0.278, 0.2555, 0.2322], ["Mg", 0.2384, 0.8852, 0.2127], ["O", 0.9129, 0.4437, 0.9075], ["O", 0.3857, 0.9444, 0.184], ["O", 0.7147, 0.2451, 0.9848], ["Mg", 0.3736, 0.2598, 0.0926], ["Mg", 0.3254, 0.5097, 0.5784], ["O", 0.5628, 0.0876, 0.8433], ["Mg", 0.1302, 0.174, 0.2084], ["O", 0.3625, 0.5123, 0.2032], ["N", 0.1781, 0.9912, 0.6086], ["O", 0.2809, 0.6245, 0.0175], ["Mg", 0.5716, 0.3292, 0.9861], ["O", 0.0212, 0.3717, 0.3707], ["N", 0.7511, 0.698, 0.0706], ["O", 0.1849, 0.463, 0.9191], ["Mg", 0.883, 0.0101, 0.938], ["Mg", 0.5567, 0.7219, 0.3544], ["O", 0.2046, 0.9043, 0.3782], ["O", 0.5744, 0.2318, 0.5814], ["Mg", 0.8485, 0.8959, 0.4567], ["O", 0.2407, 0.3956, 0.6761], ["O", 0.6145, 0.8486, 0.2581], ["Mg", 0.2735, 0.3088, 0.8135], ["O", 0.103, 0.2596, 0.0566], ["Si", 0.1516, 0.9957, 0.4666], ["Si", 0.1608, 0.5979, 0.9449], ["Mg", 0.8734, 0.5892, 0.9944], ["Si", 0.9674, 0.6944, 0.355], ["Mg", 0.0189, 0.7558, 0.8811], ["Si", 0.8424, 0.1344, 0.338], ["O", 0.0697, 0.2401, 0.5966], ["Si", 0.5521, 0.6181, 0.8202], ["Si", 0.8853, 0.735, 0.6146], ["Mg", 0.9965, 0.962, 0.282], ["O", 0.1001, 0.4835, 0.2002], ["O", 0.6233, 0.5027, 0.8227], ["O", 0.2402, 0.4427, 0.4419], ["O", 0.726, 0.4514, 0.5229], ["Mg", 0.5967, 0.7793, 0.1068], ["O", 0.1662, 0.6789, 0.8264], ["Mg", 0.0221, 0.9315, 0.6323]]}, "run_times": ["r²SCAN and HSE06 on the channel's crystal in our DFT code (4 atoms): 11 s on 16 vCPUs (Intel Xeon).", "melt, quench and vibrations of the glass with PET-MAD, 6 runs (134 atoms): 1,095 to 1,670 s each on 4 vCPUs (Intel Xeon).", "r²SCAN relaxation of the glass in our DFT code, 6 runs (134 atoms): 159 to 777 s each on 16 vCPUs (AMD EPYC, Intel Xeon).", "levels of the glass in our DFT code, once with HSE06 and twice with dielectric-dependent PBE0, 6 runs (134 atoms): 255 to 763 s each on 16 vCPUs (AMD EPYC, Intel Xeon).", "melt and quench of the insulator on the channel with PET-MAD, 10 runs (314 atoms): 781 to 4,268 s each on 16 vCPUs (AMD EPYC, Intel Xeon).", "r²SCAN relaxation of the stack in our DFT code, 10 runs (404 atoms): 307 to 988 s each on 16 vCPUs (AMD EPYC, Intel Xeon)."]}